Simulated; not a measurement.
{"formula": "Ni15InAl4", "space_group": "P4/mmm", "property": "relaxed structure and formation energy", "method": {"name": "r²SCAN", "program": "dft", "known_error": "On magnetic metals in our tests, it missed measured formation enthalpies by 0.08 eV per atom and volumes by 2% on average. Its competing phases and elements may have used any of our builds. Put on one zero, their energies agreed within 0.13 meV per atom in nine of ten, but about one magnetic run in fifty ended in another state."}, "notes": ["A learned potential took the relaxation's first steps, and DFT finished it. No distortion of lower symmetry was looked for, except any that an order of spins or orbitals brings, so the crystal may be unstable against one.", "The hull is built from a list of measured and predicted phases of these elements, in the same method. Most of those were relaxed by a learned potential and then loosely by DFT, which in a few left the potential's cell as it was.", "In our tests the cohesive energies of 22 transition metals missed by 0.4 eV per atom on average, and a compound carries its elements' errors in proportion.", "The states at the Fermi level are averaged over about 0.1 eV.", "A label such as Ni1 counts that element's sites, in the structure's order.", "Our list of phases has no other structure of this formula, so none was compared.", "r²SCAN can give a metal moments that are too large, or that the real one lacks, and can choose the wrong order."], "caution": "Some of these results are doubtful; see the notes after them.", "structure": {"cell": {"a": 3.568, "c": 17.754}, "sites": [["Ni", "1a", 0, 0, 0], ["Ni", "2e", 0, 0.5, 0.5], ["Ni", "2g", 0, 0, 0.2064], ["Ni", "2g", 0, 0, 0.4021], ["Ni", "4i", 0, 0.5, 0.1095], ["Ni", "4i", 0, 0.5, 0.3043], ["In", "1c", 0.5, 0.5, 0], ["Al", "2h", 0.5, 0.5, 0.2065], ["Al", "2h", 0.5, 0.5, 0.4023]], "relaxed_in": "r²SCAN", "before_relaxation": {"source": "a calculated one from the Alexandria database", "space_group": "P4/mmm", "cell": {"a": 3.605, "c": 17.974}, "sites": [["Ni", "1a", 0, 0, 0], ["Ni", "2e", 0, 0.5, 0.5], ["Ni", "2g", 0, 0, 0.2065], ["Ni", "2g", 0, 0, 0.4021], ["Ni", "4i", 0, 0.5, 0.1097], ["Ni", "4i", 0, 0.5, 0.3044], ["In", "1c", 0.5, 0.5, 0], ["Al", "2h", 0.5, 0.5, 0.2066], ["Al", "2h", 0.5, 0.5, 0.4022]]}}, "values": {"formation_energy_eV_per_atom": -0.342, "energy_above_hull_meV_per_atom": 19, "cohesive_energy_eV_per_atom": 4.67, "band_gap_eV": 0.0, "states_at_fermi_level_per_eV_per_atom": 0.54, "unenhanced_sommerfeld_coefficient_mJ_per_K2_per_mol_of_atoms": 1.28, "density_g_per_cm3": 8.11, "volume_Å3_per_atom": 11.3, "magnetic_order": "ferromagnetic", "kind_of_order_is_decided_in_this_method": false, "net_moment_μB_per_formula_unit": 4.45, "dimensions_of_bonding": 3, "is_polar": false, "nearest_neighbours_Å": {"Ni–Al": 2.48, "Ni–Ni": 2.48, "Ni–In": 2.52}, "neighbours": {"Ni1": "4 In at 2.52 Å and 8 Ni at 2.64 Å [cuboctahedron]", "Ni2 and Ni6": "4 Al at 2.49 Å and 8 Ni at 2.49 to 2.52 Å [cuboctahedron]", "Ni3 and Ni4": "8 Ni at 2.48 to 2.49 Å and 4 Al at 2.52 Å [cuboctahedron]", "Ni5": "8 Ni (2 at 2.48, 4 at 2.52 and 2 at 2.64 Å), 2 Al at 2.48 Å and 2 In at 2.64 Å [cuboctahedron]", "In": "12 Ni (4 at 2.52 and 8 at 2.64 Å) [cuboctahedron]", "Al1 and Al2": "12 Ni at 2.48 to 2.52 Å [cuboctahedron]"}, "shortest_distances_of_other_pairs_Å": {"Al–Al": 3.47, "In–In": 3.57, "In–Al": 3.67}, "lowest_mixture_of_other_formulas": [{"formula": "Ni3Al", "space_group": "Pm-3m", "share_of_atoms": 0.8, "formation_energy_eV_per_atom": -0.424, "structure_is_from": "the Materials Project"}, {"formula": "NiIn", "space_group": "P6/mmm", "share_of_atoms": 0.1, "formation_energy_eV_per_atom": -0.222, "structure_is_from": "the Materials Project"}, {"formula": "Ni", "share_of_atoms": 0.1}], "energy_above_that_mixture_meV_per_atom": 19}, "notes_on_the_results": {"notes": ["The formation energy is relative to ferromagnetic fcc Ni, tetragonal In and fcc Al.", "The relaxed crystal is itself among the listed phases, one from Alexandria.", "The magnetic order is undecided, since the lowest states are too close to rank with confidence."]}, "run_times": {"relaxation_and_ground_state": ["The learned potential PET-OMat, first guess at the structure, which DFT may not use (20 atoms): 9 s on 4 vCPUs (Intel Xeon).", "r²SCAN single point, 2 runs (20 atoms): 28 s (50 k-points, spin-polarised) and 28 s (256 k-points, light settings) on 4 vCPUs (Intel Xeon).", "r²SCAN single point, 53 runs (spin-polarised): from 9 s (20 atoms, 256 k-points, light settings) to 1.9 min (40 atoms, 484 k-points) on 16 vCPUs, summing to 36 min.", "r²SCAN relaxation, 3 runs (spin-polarised, 4 steps): from 17 s (20 atoms, 256 k-points) to 7.1 min (40 atoms, 484 k-points) on 16 vCPUs, summing to 9.3 min.", "r²SCAN single point with band energies (20 atoms, 968 k-points, bands at 124 k-points, spin-polarised): 98 s on 16 vCPUs (Intel Xeon).", "Together these used 13 vCPU-hours."]}}